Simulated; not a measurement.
{"formula": "TeO2", "space_group": "C2", "property": "effective masses", "method": {"name": "r²SCAN without spin–orbit coupling or phonons, as the bare bands' conductivity masses, averaged over each edge's carriers at 300 K", "program": "The DFT code and BoltzTraP2 26.3.1", "known_error": "In our tests against HSE06 with spin–orbit coupling, r²SCAN's mean masses were 8% off for the electrons of 12 semiconductors and 13% off for the holes of nine, which were mostly too light."}, "notes": ["A carrier's mass is the harmonic mean over directions.", "The distance to the next band is the least at one k-point, among the states within 0.1 eV of the edge.", "Spin–orbit coupling on its heavy atoms can change the masses markedly.", "Coordinates of k are in the reciprocal axes of the conventional cell.", "The remaining notes are on the crystal's structure and ground state.", "The gap in r²SCAN is typically 20 to 30% too narrow, by our tests."], "values": {"electron_mass_mₑ": 0.87, "electron_masses_by_direction_mₑ": {"at 9° from the normal to the ab plane": 0.36, "at 9° from a": 2.8, "along b": 2.9}, "electron_density_of_states_mass_mₑ": 2.1, "effective_density_of_conduction_states_at_300_K_per_cm3": 7.6e+19, "conduction_bottom_at": "near k = (0.26, 0, 0.46)", "distance_to_the_next_conduction_band_eV": 0.97, "hole_mass_mₑ": 1.6, "hole_masses_by_direction_mₑ": {"along c": 0.8, "normal to the bc plane": 2.1, "along b": 9.0}, "hole_density_of_states_mass_mₑ": 2.3, "effective_density_of_valence_states_at_300_K_per_cm3": 8.5e+19, "valence_top_at": "zone-boundary point k = (0, 0, 0.5)", "distance_to_the_next_valence_band_eV": 0.27}, "structure": {"cell": {"a": 7.683, "b": 4.657, "c": 5.363, "beta": 95.55}, "sites": [["Te", "4c", 0.1365, 0, 0.2728], ["O", "2a", 0, 0.7901, 0], ["O", "2b", 0, 0.7952, 0.5], ["O", "4c", 0.1959, 0.214, 0.6871]], "relaxed_in": "r²SCAN", "starting_structure": "a calculated one from the Alexandria database"}, "ground_state": {"method": "r²SCAN", "program": "dft", "energy_above_hull_meV_per_atom": 35, "magnetic_order": "none"}, "notes_on_the_results": {"notes": ["The remaining notes are on the crystal's structure and ground state.", "The crystal lies 35 meV per atom above another structure of this formula, a measured one (COD 1520934) in space group P2_12_12_1.", "Another structure of this formula, a measured one (COD 1530871) in space group P4_32_12, lies 34 meV per atom below the crystal."]}, "run_times": {"this_property": ["r²SCAN single point with band energies, 6 runs (6 atoms, 90 k-points): from 5 s (bands at 1 k-point) to 19 s (bands at 320 k-points) on 4 vCPUs (AMD EPYC), summing to 85 s.", "BoltzTraP2, band interpolation and Boltzmann transport (6 atoms, 3 bands, 660 irreducible k-points): 12 s on 4 vCPUs (AMD EPYC).", "Together these used 6.5 vCPU-minutes."]}}